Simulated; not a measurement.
{"series": "Ir(CH2CHCH2)3* + O* → Ir(CH2CHCH2)2(CH2CCH2)* + OH*, on the clean faces of conductors", "what_changes": "the face", "about": "These values are gathered from the members' own records, and the series may have further members that aren't given here. A pair of members is compared in the methods that have both. The methods disagree on it if two put it in opposite orders, each by more than any stated margin, and it's otherwise too close to tell if one is within that margin. Signs are counted likewise. A percentage is null where the mean size is within the margin. Agreement between methods doesn't show that they're right.", "quantities": [{"quantity": "the reaction's energy, in eV", "methods_and_checks": ["Plane-wave PAW DFT. rev-vdW-DF2 made the structures and vibrations, from starts that learned potentials proposed, and r²SCAN+rVV10, optB88-vdW and RPBE are single points on those structures. optB88-vdW is close kin to rev-vdW-DF2, so their agreement shows little, and RPBE has no dispersion, so it binds large fragments too weakly. A star marks what is adsorbed. Each fragment is alone in its cell on a clean face, where a film that grows is crowded and rough. Energies are electronic, with no zero-point energy unless they say so. Against 9 binding energies of H, O and small molecules on Ru, Rh and Ir, derived from measurements, the mean absolute error was 0.33 eV (29% of the mean size) in rev-vdW-DF2, 0.49 (43%) in r²SCAN+rVV10, 0.33 (29%) in optB88-vdW and 0.29 (25%) in RPBE. In rev-vdW-DF2, all of them were too strong. RPBE's error is mostly that of NH₃ and two alkanes, which it binds too weakly or not at all. In rev-vdW-DF2, 7 differences between them of over 0.2 eV (0.61 on average) were 25% off, and 100% had the right sign. So rev-vdW-DF2 missed our pass mark (0.2 eV and 25%, with differences under 50% off and 85% right in sign). Trends between faces are barely tested. No measured case had a halogen, a precursor or a large ligand, or was on Mo or a compound. In all 26 whole reactions that were checked against tabulated enthalpies (of metal halides, carbonyls and RuO₄), all four methods put the way from the gaseous precursor to the film too far uphill, by a mean 1.6 to 1.9 eV a molecule (47% to 57% of the mean size). Their spread doesn't show this error, and how it's shared among the steps is unknown."], "members": [{"member": "Ir(111)", "note": "Ir(CH2CHCH2)3* is taken as it lands from the gas, with no full bond from its Ir to the slab. A form with one may be much lower, and may be the one in which it lands on another face.", "rev-vdW-DF2": -2.55, "r²SCAN+rVV10": -2.86, "optB88-vdW": -2.38, "RPBE": -1.41}, {"member": "Ir(211)", "rev-vdW-DF2": -0.57, "r²SCAN+rVV10": -0.53, "optB88-vdW": -0.55, "RPBE": -0.54}], "agreement": {"margin": 0.05, "all methods but RPBE": {"on_each_member's_sign": {"agree": 2, "disagree": 0}, "on_each_pair's_order": {"agree": 1, "disagree": 0}}, "all methods": {"on_each_member's_sign": {"agree": 2, "disagree": 0}, "on_each_pair's_order": {"agree": 1, "disagree": 0}}, "r²SCAN+rVV10 against rev-vdW-DF2": {"on_each_member's_sign": {"agree": 2, "disagree": 0}, "on_each_pair's_order": {"agree": 1, "disagree": 0}, "mean_difference": -0.135, "mean_absolute_difference_as_percent_of_the_mean_size": 11.2, "mean_absolute_difference_in_changes_between_members_as_percent_of_their_mean_size": 17.7}, "optB88-vdW against rev-vdW-DF2": {"on_each_member's_sign": {"agree": 2, "disagree": 0}, "on_each_pair's_order": {"agree": 1, "disagree": 0}, "mean_difference": 0.095, "mean_absolute_difference_as_percent_of_the_mean_size": 6.1, "mean_absolute_difference_in_changes_between_members_as_percent_of_their_mean_size": 7.6}, "RPBE against rev-vdW-DF2": {"on_each_member's_sign": {"agree": 2, "disagree": 0}, "on_each_pair's_order": {"agree": 1, "disagree": 0}, "mean_difference": 0.585, "mean_absolute_difference_as_percent_of_the_mean_size": 37.5, "mean_absolute_difference_in_changes_between_members_as_percent_of_their_mean_size": 56.1}}}, {"quantity": "the barrier, as the rise from the reactants to the highest of them, the top and the products, in eV", "methods_and_checks": ["Plane-wave PAW DFT. rev-vdW-DF2 made the structures and vibrations, from starts that learned potentials proposed, and r²SCAN+rVV10, optB88-vdW and RPBE are single points on those structures. optB88-vdW is close kin to rev-vdW-DF2, so their agreement shows little, and RPBE has no dispersion, so it binds large fragments too weakly. A star marks what is adsorbed. Each fragment is alone in its cell on a clean face, where a film that grows is crowded and rough. Energies are electronic, with no zero-point energy unless they say so. Against 15 barriers of small molecules on Ru, Rh, Ir and NiAl, derived from measurements (three are those of functionals that match molecular beams, one of them RPBE), the mean absolute error was 0.41 eV (46% of the mean size) in rev-vdW-DF2, 0.50 (55%) in r²SCAN+rVV10, 0.35 (39%) in optB88-vdW and 0.16 (18%) in RPBE. On average rev-vdW-DF2 put the 7 from the gas 0.56 eV (77%) too low, the 5 splittings on the surface 0.29 eV (31%) too low and the 3 recombinations 0.28 eV (22%) too high. In rev-vdW-DF2, 29 differences between them of over 0.2 eV (0.87 on average) were 58% off, and 86% had the right sign. So rev-vdW-DF2 missed our pass mark (0.2 eV and 25%, with differences under 50% off and 85% right in sign). RPBE met it. Trends between faces are barely tested. No measured case had a halogen, a precursor or a large ligand, or was on Mo or a silicide. In all 26 whole reactions that were checked against tabulated enthalpies (of metal halides, carbonyls and RuO₄), all four methods put the way from the gaseous precursor to the film too far uphill, by a mean 1.6 to 1.9 eV a molecule (47% to 57% of the mean size). Their spread doesn't show this error, and how it's shared among the steps is unknown."], "members": [{"member": "Ir(111)", "note": "Ir(CH2CHCH2)3* is taken as it lands from the gas, with no full bond from its Ir to the slab. A form with one may be much lower, and may be the one in which it lands on another face. ", "r²SCAN+rVV10": 1.3, "optB88-vdW": 1.24, "RPBE": 1.36}, {"member": "Ir(211)", "r²SCAN+rVV10": 2.72, "optB88-vdW": 2.49, "RPBE": 2.88}]}]}